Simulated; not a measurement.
{"formula": "Pd3AuB", "space_group": "Pm-3m", "property": "electric field gradients and quadrupole couplings", "method": {"name": "r²SCAN", "program": "our DFT code", "known_error": "In our tests on 74 crystals, 83 quadrupole couplings of various elements lay typically 10% from the measured ones, and within 25% four times in five, though small ones can be far off."}, "notes": ["The gradients are for atoms at rest. Vzz is the tensor's principal value of largest size. A coupling is the size of eQVzz/h, for the isotope's tabulated quadrupole moment Q (Stone, IAEA, INDC(NDS)-0833, 2021). The gradients are calculated with harder PAW data than usual, which can change the gradients at elements other than Au by about a tenth.", "Spin–orbit coupling is left out, which can move the gradients at and beside Au. In our tests it moved some heavy elements' by next to nothing, and Bi's in Bi₂Se₃ by over half.", "The gradient at Pd is what is left of large parts that cancel. In our repeats of gradients over 0.3 × 10²¹ V/m² that passed our other checks, our DFT code's and VASP's sizes differed by over a quarter at 3 of 36 sites of Pd and 12 of 55 of Pt."], "caution": "Some of these results are doubtful; see the notes after them.", "structure": {"cell": {"a": 4.162}, "sites": [["Pd", "3c", 0, 0.5, 0.5], ["Au", "1a", 0, 0, 0], ["B", "1b", 0.5, 0.5, 0.5]], "relaxed_in": "r²SCAN", "starting_structure": "a calculated one from the Alexandria database"}, "values": {"sites": {"Pd": {"Vzz_1e21_V_per_m2": 2.34, "asymmetry": 0.0, "isotope": "105Pd", "quadrupole_coupling_size_MHz": 37.3, "highest_NQR_line_MHz": 11.2}, "Au": {"Vzz_1e21_V_per_m2": 0.0}, "B": {"Vzz_1e21_V_per_m2": 0.0}}}, "ground_state": {"method": "r²SCAN", "program": "our DFT code", "energy_above_hull_meV_per_atom": 82, "magnetic_order": "none"}, "notes_on_the_results": {"notes": ["At Pd, a coarser mesh of k-points may change the gradient by up to a quarter, or by 0.04 × 10²¹ V/m² where it is small.", "The remaining notes are on the crystal's structure and ground state.", "Spin–orbit coupling takes the ground state's density of states at the Fermi level from 0.09 to 0.11 per eV per atom."]}, "run_times": {"this_property": ["Our DFT code, r²SCAN single point with electric field gradients, 2 runs (5 atoms, 800 eV cutoff): 19 s (2,916 k-points) and 30 s (5,488 k-points) on 4 vCPUs (Intel Xeon)."]}}